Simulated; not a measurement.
{"formula": "Tb3CuSnS7", "space_group": "P6_3", "property": "Mössbauer parameters", "of": {"nucleus": "119Sn"}, "method": {"name": "r²SCAN", "program": "our DFT code", "known_error": "In our tests its isomer shifts missed 27 measured ones by 0.12 mm/s on average, and its splittings were typically a quarter off, and too large for tin(II)."}, "notes": ["The parameters are for atoms at rest. Velocities are for the γ ray of 23.87 keV. The splitting has the sign of eQVzz, for the excited level's tabulated quadrupole moment Q of −132 mb (Stone, IAEA, INDC(NDS)-0833, 2021).", "The isomer shift is against CaSnO₃ or SnO₂, from the density at the nucleus by a straight line that is fitted to the measured shifts of 27 sites. How well it ranks similar crystals hasn't been tested. Any hyperfine field from the 4f moments of Tb is left out.", "Spin–orbit coupling is left out, which can move the gradients at and beside Sn. In our tests it moved some heavy elements' by next to nothing, and Bi's in Bi₂Se₃ by over half.", "The remaining notes are on the crystal's structure and ground state.", "Tb is calculated as trivalent, with its 4f electrons held in the core, so their moment and levels are left out. Its PAW file is pslibrary's, regenerated with an added f projector that was set by agreement with VASP.", "r²SCAN puts Cu's and Ag's filled d levels too high, so such a compound's gap is typically 0.6 to 1.1 eV too narrow, and can close.", "The ground state's values with spin–orbit coupling are our DFT code's without it, plus the changes that VASP finds in r²SCAN, since our DFT code can't add it with our PAW files that hold 4f electrons in the core."], "structure": {"cell": {"a": 9.756, "c": 6.251}, "sites": [["Tb", "6c", 0.1522, 0.3601, 0], ["Cu", "2a", 0, 0, 0.1122], ["Sn", "2b", "1/3", "2/3", 0.4342], ["S", "2b", "1/3", "2/3", 0.815], ["S", "6c", 0.0829, 0.5615, 0.2555], ["S", "6c", 0.1152, 0.2604, 0.5802]], "relaxed_in": "r²SCAN", "starting_structure": "a calculated one from the Materials Project"}, "values": {"sites": {"Sn": {"isomer_shift_mm_per_s": 1.37, "quadrupole_splitting_mm_per_s": 0.26, "Vzz_1e21_V_per_m2": -3.14, "asymmetry": 0, "Vzz_axis": "along c (towards a neighbouring S)"}}}, "ground_state": {"method": "r²SCAN", "program": "our DFT code", "energy_above_hull_meV_per_atom": 1, "magnetic_order_without_4f_moments": "none"}, "notes_on_the_results": {"notes": ["By Löwdin's projections, Sn's valence shell holds 1.16 s and 1.97 p electrons, of which the p orbital along the axis of Vzz holds 0.67 electrons, and the two across it 0.65 each on average. These counts move charge from anions to cations, so they compare only between sites with like neighbours, and to about 0.03 electron. In our tests an imbalance of under 0.2 electron followed the gradient poorly. In a few test crystals an s electron was worth about +3.6 mm/s of shift, and a p electron −0.4."]}, "run_times": {"this_property": ["Our DFT code, r²SCAN single point with electric field gradients (24 atoms, 96 k-points): 19 s on 16 vCPUs (AMD EPYC).", "Our DFT code, r²SCAN single point (24 atoms, 96 k-points): 26 s on 16 vCPUs (AMD EPYC).", "Together these used 12 vCPU-minutes."]}}